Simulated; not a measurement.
{"formula": "Sc3MnCu2", "space_group": "P4/mmm", "property": "magnetic moments under pressure", "method": {"name": "r²SCAN, from cells of slightly less and more volume with the shape and atoms relaxed, at 0 K", "program": "dft", "known_error": "In our tests of r²SCAN on three strongly magnetic metals, the net moment's fall with pressure was within 12% of the measured one in two of them, but three times too small in YFe₂, and in 29 crystals whose d ln m/d ln V was 1 or more, another meta-GGA found no magnetic order in half, and typically differed by a factor of two in the rest."}, "notes": ["The remaining notes are on the crystal's structure and ground state.", "r²SCAN can give a metal moments that are too large, or that the real one lacks, and can choose the wrong order."], "caution": "The crystal's structure or ground state is in some doubt; see the notes after the results.", "values": {"log_moment_slope_with_log_volume": 0.68, "hydrostatic_bulk_modulus_GPa": 79.9}, "structure": {"cell": {"a": 3.24, "c": 10.16}, "sites": [["Sc", "1a", 0, 0, 0], ["Sc", "2g", 0, 0, 0.3188], ["Mn", "1d", 0.5, 0.5, 0.5], ["Cu", "2h", 0.5, 0.5, 0.1632]], "relaxed_in": "r²SCAN", "starting_structure": "a calculated one from the Alexandria database"}, "ground_state": {"method": "r²SCAN", "program": "dft", "energy_above_hull_meV_per_atom": 35, "magnetic_order": "antiferromagnetic"}, "notes_on_the_results": {"notes": ["With 2% less and more volume (steps of 0.02 in ln V), and the shape and atoms relaxed, in the same magnetic order, the pressure changes by +1.66 and −1.54 GPa, which is a bulk modulus of 79.9 GPa. Each 1% of volume changes a by 0.32% and c by 0.36%.", "The integral of the spin density's size, which is 0.83 μB per atom, changes by −1.41% when squeezed and by +1.32% when stretched, so d ln m/d ln V is 0.68.", "The remaining notes are on the crystal's structure and ground state.", "In its magnetic order, a distortion strains the crystal by up to 1.4%, which is averaged out in the structure that is given."]}, "run_times": {"this_property": ["r²SCAN relaxation in a fixed cell, 6 runs (12 atoms, 440 k-points, spin-polarised): from 21 s (1 step) to 54 s (3 steps) on 16 vCPUs, summing to 3.7 min."]}}